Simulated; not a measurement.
{"material": "amorphous Hf₈₃La₁₀Sc₇ oxide", "family": "amorphous high-κ oxides", "design": {"base": "Hf", "second": "Sc", "second_percent": 7, "third": "La", "third_percent": 10, "fourth": null, "fourth_percent": 0, "nitrogen": 0}, "nominal_atomic_percent": {"Hf": 28.47, "La": 3.43, "O": 65.69, "Sc": 2.4}, "method": "The learned potential PET-MAD-S 1.6 cooled 6 melts of about 102 atoms (starting temperature 4200 to 4500 K) at 93 to 300 K/ps, with its pressure corrected to DFT's, to 45% of their starting temperature, and then to 300 K in a few ps. r²SCAN+rVV10 then relaxed each glass's atoms and volume at 0 K. Springs kept the hot anions from pairing. So fast a quench leaves more disorder than a real glass has, and the composition may really crystallise or unmix. VASP then calculated the cells in r²SCAN+rVV10 at one k-point, without spin. A cell counts as relaxed if no force is over 0.15 eV/Å. A learned potential proposes how the ions follow a strain or a field, and directions in which it slides are pinned. That can leave one cell's modulus a fifth too high. The moduli are Voigt's averages, an upper bound. Neighbours are counted within 1.32 times the cation's usual distance to its three nearest anions, and their means are over the cations. The mean bond length averages each kind of bond's median. The formation energy is from the elements' crystals and molecules, whose runs had their own cutoff and k-meshes, with no correction. The electrons' responses are plain r²SCAN's. The spectrum is of independent electrons on a finer mesh, with the empty bands raised by HSE06's shift. Tauc's line is fitted where α is 30,000 to 200,000 per cm, and no gap is given where it ends well below the cells' lowest transitions. The index is at 633 nm, from ε∞ in a finite field, with that spectrum's dispersion.", "check_against_measurements": {"summary": "Against measurements on dense films and bulk glasses of oxides and oxynitrides, this method's mean error, and its root-mean-square error in a change, were: density 1% low and 5% (45 cases); Young's modulus 18% low and 21% (29 cases); index 1% high and 3% (34 cases); dielectric constant κ 3% low and 37% (76 cases); Tauc gap 13% low and 23% (31 cases, and 1 with no value). Over amorphous materials of all sorts, they were 1% high and 2% for 50 bond lengths, and 1% high and 13% for 53 coordination numbers. No formation energy or thermal conductivity was compared.", "properties": {"density": {"bar": "met", "least_change_taken_as_resolved": "12%"}, "Young's modulus": {"bar": "missed, with an error in a change of 21% (23% among films), against a bar of 11% and 64% for predicting no change", "least_change_taken_as_resolved": "26%"}, "refractive index": {"bar": "missed, with an error in a change of 4.1% among films, against a bar of 3.5% and 19% for predicting no change", "least_change_taken_as_resolved": "7%"}, "dielectric constant κ": {"bar": "missed, with an error in a change of 37% (45% among films), against a bar of 15% and 90% for predicting no change", "least_change_taken_as_resolved": "57%"}, "Tauc gap": {"bar": "missed, with an error in a change of 23%, against a bar of 9% and 39% for predicting no change", "least_change_taken_as_resolved": "26%"}, "mean bond length": {"bar": "missed, with an error in a change of 2.7% among films, against a bar of 2% and 22% for predicting no change", "least_change_taken_as_resolved": "4%"}, "mean coordination number": {"bar": "missed, with an error in a change of 13% (15% among films), against a bar of 10% and 69% for predicting no change", "least_change_taken_as_resolved": "17%"}}}, "density_g_per_cm3": {"mean": 8.734, "standard_error": 0.093, "cells": 6}, "youngs_modulus_gpa": {"mean": 139.326, "standard_error": 6.77, "cells": 6}, "refractive_index": {"mean": 2.082, "standard_error": 0.015, "cells": 4}, "static_dielectric_constant": {"mean": 18.837, "standard_error": 1.276, "cells": 4}, "tauc_gap_ev": {"mean": 5.501, "standard_error": 0.078, "cells": 4}, "mean_coordination": {"mean": 6.435, "standard_error": 0.047, "cells": 6}, "mean_bond_length_angstrom": {"mean": 2.15, "standard_error": 0.005, "cells": 6}, "formation_energy_ev_per_atom": {"mean": -3.749, "standard_error": 0.008, "cells": 6}, "reuss_lower_bound_on_youngs_modulus_gpa": 118.496, "neighbours": {"Hf": {"O": {"number": 6.301, "median_distance_angstrom": 2.099}}, "La": {"O": {"number": 8.048, "median_distance_angstrom": 2.52}}, "O": {"Hf": {"number": 2.725, "median_distance_angstrom": 2.099}, "La": {"number": 0.422, "median_distance_angstrom": 2.52}, "Sc": {"number": 0.215, "median_distance_angstrom": 2.071}}, "Sc": {"O": {"number": 5.733, "median_distance_angstrom": 2.071}}}, "spectrum": {"note": "Near and below the gap it includes the defect states that so fast a quench leaves.", "photon_energy_ev": [4.5, 5.0, 5.5, 6.0, 6.5, 7.0, 7.5, 8.0, 8.5], "epsilon_2": [0.0, 0.0, 0.04, 0.393, 1.455, 2.972, 4.426, 5.098, 5.244]}, "notes_on_the_results": {"remarks": ["1 of the 6 melts showed Bragg peaks at first, and ended amorphous only when cooled again, faster.", "HSE06's highest filled and lowest empty levels at Γ, which may be a defect's, lie 5.41, 5.34, 5.25, 5.41 eV apart in the cells. It puts the six levels on each side of the gap 1.12 eV further apart, on average, than r²SCAN does.", "Tauc's line is fitted to the cells' mean r²SCAN spectrum of independent electrons, raised by that much, where α is 30,000 to 200,000 cm⁻¹. α first reaches 10,000 cm⁻¹ at 5.65 eV and 100,000 cm⁻¹ at 6.30 eV.", "The cells' own indices are 2.046, 2.104, 2.111, 2.066, and those cells' mean density is 8.734 g/cm³."]}, "run_times": ["melt and quench on the learned potential PET-MAD-S 1.6 (with VASP's single points, to correct its pressure), 6 runs (99 to 102 atoms): 5,131 to 14,437 s each on 4 vCPUs (AMD EPYC).", "r²SCAN+rVV10 relaxation in VASP, 6 runs (99 to 102 atoms): 563 to 7,114 s each on 16 vCPUs (AMD EPYC, Intel Xeon).", "r²SCAN response to a field in VASP, 4 runs (99 to 102 atoms): 2,661 to 2,906 s each on 16 vCPUs (AMD EPYC).", "r²SCAN+rVV10 force constants in VASP, 4 runs (99 to 102 atoms): 900 to 1,100 s each on 16 vCPUs (AMD EPYC).", "r²SCAN+rVV10 elastic constants in VASP, 6 runs (99 to 102 atoms): 1,417 to 2,718 s each on 16 vCPUs (AMD EPYC).", "HSE06 levels in VASP, 4 runs (99 to 102 atoms): 220 to 593 s each on 16 vCPUs (AMD EPYC, Intel Xeon).", "r²SCAN optical spectrum in VASP, 4 runs (99 to 102 atoms): 884 to 1,064 s each on 16 vCPUs (AMD EPYC, Intel Xeon)."]}